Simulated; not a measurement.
{"formula": "Zr4Al11Ge", "space_group": "Pmmm", "property": "electron–phonon coupling and superconductivity", "method": {"name": "Harmonic phonons and their coupling to the electrons by linear response in r²SCAN, without spin–orbit coupling, and then the isotropic Eliashberg equations, with an assumed μ* of 0.13, the conventional value (arXiv:cond-mat/9604124), which we take at the phonons' root mean square energy", "program": "dft", "known_error": "In our tests on 39 superconductors it gave 0.3 to 5.5 times the measured transition temperature, and typically 1.3 times, on 20 its λ was typically 1.5 times the value inferred from experiment, and a few metals that hardly superconduct, or don't, got transitions of up to 12 K."}, "notes": ["The mesh of phonons stands for a supercell 12 Å wide. The electrons' smearing of 0.4 eV, with which the phonons were calculated, can hide a weak charge-density wave. For the sums over the Fermi surface, the phonons and their coupling were interpolated onto a much denser mesh.", "A transition temperature of zero means that none was found down to 0.1 K."], "caution": "Some of these results are doubtful; see the notes after them.", "values": {"electron_phonon_coupling_lambda": 0.29, "lambda_by_the_element_that_moves": {"Zr": 0.09, "Al": 0.17, "Ge": 0.03}, "three_lowest_branches_share_of_lambda_percent": 12, "most_strongly_coupled_share_of_the_zone_that_gives_half_of_lambda_percent": 38, "superconducting_temperature_K": 0.0, "superconducting_temperature_at_other_mu_star_K": {"0.10": 0, "0.16": 0}, "superconducting_temperature_anisotropic_K": 0.0, "sommerfeld_coefficient_with_phonon_enhancement_mJ_per_K2_per_mol_of_formula_units": 15, "states_of_both_spins_at_fermi_level_per_eV_per_atom": 0.3, "plasma_energy_eV": 4.3, "root_mean_square_fermi_speed_1e6_m_per_s": 0.64, "coupling_weighted_logarithmic_mean_phonon_energy_meV": 23, "coupling_weighted_root_mean_square_phonon_energy_meV": 27, "lambda_times_mean_square_phonon_energy_meV2": 210, "phonon_energy_below_which_half_of_lambda_lies_meV": 23, "highest_phonon_energy_meV": 46}, "structure": {"cell": {"a": 3.976, "b": 4.016, "c": 17.219}, "sites": [["Zr", "2q", 0, 0, 0.1198], ["Zr", "2t", 0.5, 0.5, 0.3831], ["Al", "1b", 0.5, 0, 0], ["Al", "1d", 0.5, 0, 0.5], ["Al", "1e", 0, 0.5, 0], ["Al", "2q", 0, 0, 0.3664], ["Al", "2r", 0, 0.5, 0.2488], ["Al", "2s", 0.5, 0, 0.2488], ["Al", "2t", 0.5, 0.5, 0.1238], ["Ge", "1g", 0, 0.5, 0.5]], "relaxed_in": "r²SCAN", "starting_structure": "a calculated one, made by putting other elements into a structure from the Materials Project or the Crystallography Open Database and relaxing it with the learned potential PET-OMat"}, "ground_state": {"method": "r²SCAN", "program": "dft", "energy_above_hull_meV_per_atom": 22, "magnetic_order": "none"}, "notes_on_the_results": {"notes": ["With an eighth of the points on the mesh for the Fermi surface, λ comes out within 1%. The full mesh's density of states is within 3% of the converged one. The phonons' own mesh wasn't refined. The phonons were calculated directly at none of the wavevectors that would double the primitive cell, so an instability there could be missed."]}, "run_times": {"this_property": ["r²SCAN single point (16 atoms, 32 k-points): 4 s on 4 vCPUs (AMD EPYC).", "r²SCAN single point (16 atoms, 324 k-points): 9 s on 16 vCPUs (Intel Xeon).", "r²SCAN relaxation (16 atoms, 160 k-points, 2 steps): 15 s on 16 vCPUs (Intel Xeon).", "r²SCAN DFPT electron–phonon coupling with its ground state, Boltzmann resistivity and Eliashberg equations (16 atoms, 243 k-points, 9-point q-mesh, 4,608-point fine k- and q-mesh): 36 min on 60 vCPUs (Intel Xeon).", "Together these used 36 vCPU-hours."]}}